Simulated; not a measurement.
{"formula": "CsI", "space_group": "Pm-3m", "property": "relaxed structure and ground state", "method": {"name": "PBE0", "program": "dft", "in_general": "The crystal is relaxed with density functional theory in a plane-wave PAW code, using PBE0, a hybrid functional with a quarter of exact exchange, with spin. DFT starts from a learned potential's guess (PET-MAD or PET-OMat) where that lies near the starting structure, and from the starting structure too where the guess goes far. A few collinear magnetic orders are tried wherever a moment survives, and the relaxation keeps the starting symmetry unless such an order lowers it. All this is at 0 K, for perfectly ordered crystals, without zero-point energy, spin–orbit coupling, a Hubbard U or long-range dispersion forces. Here r²SCAN relaxes each crystal first and searches its magnetic orders. PBE0 then relaxes it again on a coarser k-mesh, and its energy is corrected to the usual mesh by the change that r²SCAN shows between the two. In HSE06, where we tested it, that leaves an error of about 2 meV per atom in an insulator, and up to 20 in a metal. Where both functionals give a crystal no moments and a gap of over 0.15 eV, and r²SCAN shows that the coarser mesh displaces its structure, that is corrected in the same way.", "caveats": ["Spin–orbit coupling, which is left out, may narrow this gap. In our tests on 207 iodides, pooled over methods from PBE and r²SCAN to hybrids and G₀W₀, it took 0.2 eV off the gap in the median, and up to 0.5."]}, "structure": {"cell": {"a": 4.642}, "sites": [["Cs", "1a", 0, 0, 0], ["I", "1b", 0.5, 0.5, 0.5]], "relaxed_in": "PBE0", "starting_structure": "a measured one from the Crystallography Open Database", "before_relaxation": {"space_group": "Pm-3m", "cell": {"a": 4.567}, "sites": [["Cs", "1a", 0, 0, 0], ["I", "1b", 0.5, 0.5, 0.5]]}}, "values": {"volume_Å3_per_atom": 50.02, "density_g_per_cm3": 4.31, "formation_energy_eV_per_atom": -1.698, "band_gap_eV": 5.4, "least_direct_gap_eV": 5.5, "magnetic_order": "none"}, "measured": ["Measured at an unlisted temperature: a = 4.567 Å (Wyckoff, Crystal Structures, volume 1, 1963; COD 9008790). The relaxed volume is 5.0% larger."], "notes_on_the_results": {"notes": ["Relaxed CsI: space group Pm-3m, 2 atoms in the primitive cell, 50.02 Å³ per atom, 4.31 g/cm³", "Neighbours: Cs has 8 I at 4.02 Å [CsI₈ cube]. I has 8 Cs at 4.02 Å.", "Formation energy: −1.698 eV per atom, from bcc Cs (space group Im-3m) and solid I₂ (space group Cmce).", "Magnetism: no moments.", "r²SCAN had relaxed the crystal to 49.01 Å³ per atom.", "Band gap (PBE0): 5.40 eV, indirect, from M to Γ. The least direct gap is 5.50 eV, at Γ. Spin–orbit coupling, which is left out, may narrow this gap. In our tests on 207 iodides, pooled over methods from PBE and r²SCAN to hybrids and G₀W₀, it took 0.2 eV off the gap in the median, and up to 0.5. On this structure r²SCAN's gap is 4.44 eV, and its least direct gap is 4.53 eV."]}, "run_times": {"this_calculation": ["r²SCAN single point, 3 runs (2 atoms): from 1 s (32 k-points) to 2 s (500 k-points) on 4 vCPUs (Intel Xeon), summing to 5 s.", "r²SCAN relaxation, 2 runs (2 atoms): 3 s (5×5×5 k-mesh, 4 steps) and 3 s (500 k-points, 2 steps) on 4 vCPUs (Intel Xeon).", "PBE0 relaxation (2 atoms, 32 k-points, 4 steps): 12 s on 16 vCPUs (Intel Xeon).", "r²SCAN single point with band energies, 2 runs (2 atoms, 5×5×5 k-mesh): 1 s (bands at 6 k-points) and 2 s (bands at 36 k-points) on 4 vCPUs (Intel Xeon).", "PBE0 single point with band energies (2 atoms, 54 k-points, bands at 1 k-point): 4 s on 16 vCPUs (Intel Xeon).", "Together these used 5.2 vCPU-minutes."]}}